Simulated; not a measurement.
{"material": "amorphous Ge₄₄Sb₁₇Se₃₉", "nominal_atomic_percent": {"Ge": 44.0, "Sb": 17.0, "Se": 39.0}, "how_its_cells_were_made": "A learned potential (a NEP) cooled 6 melts of about 100 atoms (starting temperature 1200 K) at 0.7 K/ps, under 0.3 GPa, and another, PET-MAD, annealed them. VASP, in r²SCAN+rVV10 without spin, then relaxed each glass's atoms and volume at 0 K. The melts were cooled under a load, which was chosen to bring six trial glasses near their measured densities. So fast a quench leaves more disorder than a real glass has, and the composition may really crystallise or unmix.", "cell": "Number 2 of 6. One cell's values scatter about the glass's.", "atoms_in_the_cell": {"Ge": 45, "Sb": 18, "Se": 40}, "structure": {"method": "A learned potential's quench, last relaxed in r²SCAN+rVV10 by our DFT code.", "cubic_cell_side_angstrom": 14.217, "positions_angstrom": {"Ge": [[2.45, 5.09, 1.15], [10.1, 7.62, 12.91], [3.93, 4.67, 7.71], [13.61, 6.41, 3.39], [7.4, 5.86, 7.64], [1.48, 6.76, 9.05], [7.07, 9.63, 8.38], [3.19, 9.9, 1.17], [9.09, 1.68, 5.63], [4.61, 9.96, 7.82], [12.64, 13.52, 2.84], [5.14, 13.44, 6.49], [11.97, 3.07, 1.16], [7.04, 3.8, 8.92], [13.21, 10.36, 1.51], [7.53, 0.74, 7.4], [8.75, 12.52, 7.81], [0.03, 2.46, 0.17], [11.67, 1.6, 12.04], [0.69, 12.81, 7.25], [6.07, 0.32, 3.26], [7.0, 9.69, 2.43], [5.4, 13.4, 1.12], [11.09, 12.04, 4.25], [9.48, 9.75, 1.72], [1.24, 7.18, 1.96], [9.99, 4.76, 10.2], [8.1, 7.58, 9.32], [0.57, 5.49, 7.17], [4.46, 12.35, 11.58], [13.74, 7.1, 5.74], [14.07, 8.44, 0.24], [10.33, 7.32, 10.46], [6.15, 7.37, 3.14], [11.16, 5.04, 7.84], [8.74, 5.78, 14.03], [5.39, 10.95, 1.03], [12.06, 12.67, 9.82], [2.29, 8.82, 7.96], [6.79, 10.88, 4.59], [3.38, 0.24, 0.06], [3.67, 11.79, 9.27], [1.77, 1.36, 1.62], [0.74, 14.15, 3.41], [8.11, 5.35, 5.39]], "Sb": [[12.32, 6.49, 13.95], [12.73, 2.39, 5.28], [6.0, 3.0, 0.43], [14.03, 7.21, 11.03], [8.01, 2.23, 3.09], [1.29, 11.76, 1.31], [5.95, 4.67, 11.14], [3.46, 8.47, 13.17], [9.96, 4.78, 2.04], [8.07, 3.59, 12.69], [11.89, 12.5, 0.45], [0.96, 9.55, 12.26], [12.27, 8.96, 9.47], [5.71, 10.21, 12.63], [6.18, 0.23, 11.58], [4.75, 5.47, 13.94], [11.31, 7.24, 2.31], [4.2, 2.07, 12.55]], "Se": [[13.9, 4.1, 3.15], [11.03, 11.6, 7.95], [1.85, 12.1, 3.81], [12.02, 3.8, 11.2], [7.58, 13.13, 4.53], [5.21, 6.52, 6.92], [3.0, 5.14, 9.85], [11.54, 7.2, 6.77], [4.24, 0.67, 4.76], [10.45, 1.56, 14.06], [2.31, 4.42, 6.0], [13.28, 3.83, 7.98], [12.33, 10.83, 11.35], [6.72, 7.02, 0.59], [2.41, 12.91, 12.68], [0.75, 9.13, 6.1], [7.27, 13.8, 13.86], [3.11, 3.15, 2.48], [3.03, 13.76, 8.01], [7.54, 11.54, 9.74], [13.91, 0.93, 12.55], [6.49, 3.89, 4.43], [8.71, 2.13, 9.09], [10.13, 4.02, 5.68], [5.16, 2.65, 7.94], [12.55, 10.06, 3.79], [13.92, 13.97, 9.22], [2.85, 8.51, 3.08], [9.75, 12.26, 1.95], [6.36, 7.27, 10.92], [11.54, 1.46, 2.99], [9.26, 9.77, 13.47], [8.38, 10.33, 6.39], [1.5, 10.71, 9.28], [11.08, 0.54, 6.3], [10.47, 14.07, 10.9], [1.21, 4.32, 13.45], [8.44, 7.3, 4.14], [4.54, 10.79, 5.56], [0.73, 0.96, 5.6]]}}, "density": {"method": "The volume that VASP's r²SCAN+rVV10 gave after the learned potential's quench.", "known_error": "It was about 4% under the measured density in 32 chalcogenide glasses and films.", "g_per_cm3": 4.98}, "thermal_conductivity": {"method": "Calculated by the harmonic theory of Allen and Feldman, in r²SCAN+rVV10 without spin, by our plane-wave PAW DFT code. That relaxed the cell's atoms again at its volume, to 0.003 eV/Å, and found its force constants by perturbation theory, at 300 eV and Γ. They were interpolated to 4×4×4 wavevectors, with the long-ranged forces of the Born charges. A mode's diffusivity sums its couplings to the others by the heat flux, and we gave that sum's delta function a Gaussian's standard deviation of 0.4 meV, which is four spacings of the lower half of the modes. The modes have Bose–Einstein statistics, and the structure is frozen at every temperature. Anharmonicity, the long free paths of sound waves, any electrons' heat and a film's interfaces are left out.", "known_error": "It usually reads low, and it failed its check on changes. For about 35 chalcogenide glasses and films at room temperature, it gave a median of about 0.75 of the measured value, and 0.6 to 1.15 for eight in ten. Most bulk selenides read about 0.7, as did Ge₂Sb₂Te₅, the best-measured film, while one laboratory's films and two Te-rich glasses mostly read high. It followed the changes among bulk Ge–Ga–Se glasses, but among like tellurides it did worse than assuming none. Other temperatures are unchecked, and many such glasses soften or crystallise below 600 K.", "at_300_k_w_per_m_k": 0.195, "along_x_y_and_z_at_300_k_w_per_m_k": [0.194, 0.208, 0.182], "by_temperature_w_per_m_k": {"100 K": 0.175, "150 K": 0.186, "200 K": 0.191, "250 K": 0.193, "300 K": 0.195, "400 K": 0.196, "500 K": 0.197, "600 K": 0.197}}, "dielectric_response": {"method": "Perturbation theory in r²SCAN+rVV10 by our DFT code, on one shifted k-point, with the ions' part from the harmonic modes at Γ. One soft mode can dominate that part in a cell.", "known_error": "These weren't checked against measurements, and defect levels in a quenched cell's gap can inflate them. In 99 chalcogenide cells the electronic constant was a median 6% above that of a method in VASP, and the static one 9%. In this cell, the program warned that the k-points may be too few for this response.", "electronic_dielectric_constant": 14.2, "static_dielectric_constant": 21.4, "mean_born_charges_e": {"Ge": 1.53, "Sb": 0.74, "Se": -2.06}}, "run_times": ["r²SCAN+rVV10 relaxation, perturbation theory with a field and Allen–Feldman sums in our DFT code (103 atoms): 1,106 s on 16 vCPUs (AMD EPYC)."]}